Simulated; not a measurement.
{"formula": "YbGa", "space_group": "Pm-3m", "property": "optical response and colour of a metal", "method": {"name": "r²SCAN", "program": "dft", "known_error": "In our tests on 21 metals, its reflectance near 633 nm missed the measured one by 4 percentage points in the median, but by 19 to 28 in copper, TiN and AuAl₂, and in an earlier test by 38 in VN."}, "notes": ["The spectrum is that of independent particles, without local fields or spin–orbit coupling. The free electrons' damping isn't calculated, but taken as 0.1 eV. The transitions between bands are smeared by 0.1 eV, and their lifetimes, which would smooth peaks and dips, are left out.", "A reflectance is a flat surface's at normal incidence, and the colour is that of its mirror reflection in daylight. They and ε are means over polarisations. The film is free-standing and has that mean ε, and the sunlight is AM1.5G. The sphere is far smaller than the wavelength, and a value for a range is a mean over photon energy. The dip is the lowest clear local minimum from 390 to 750 nm, and its place is only rough.", "Correlation, which makes the electrons of a narrow f band heavier, is left out, so the real plasma energies are probably lower. r²SCAN misplaces the f levels of Yb, so the transitions from or to them are unreliable.", "The lowest plasmon is taken as the first energy at which ε₁ rises through zero with an ε₂ under 2, or under 5 if that zero is sharp. The strongest peak of energy loss can lie far higher. Over 8 eV ε₁ often grazes zero, so the plasmon can be many eV wide, and another zero could have counted. Its energy hasn't been tested against measurement.", "The remaining notes are on the crystal's structure and ground state.", "A real form can lie above another if it is made at high pressure or temperature. DFT can also misrank two forms, as r²SCAN puts rutile above anatase, and hcp Co above bcc.", "r²SCAN binds trivalent Yb too weakly, by about 0.6 eV for each Yb atom beyond its usual error, and divalent YbCl₂ by 0.4, in our tests against measurement. It also puts Yb's filled 4f levels too high, which narrows the gap of a compound of divalent Yb or closes it."], "caution": "The crystal's structure or ground state is in some doubt; see the notes after the results.", "structure": {"cell": {"a": 3.561}, "sites": [["Yb", "1a", 0, 0, 0], ["Ga", "1b", 0.5, 0.5, 0.5]], "relaxed_in": "r²SCAN", "starting_structure": "a measured one from the Crystallography Open Database"}, "values": {"unscreened_plasma_energy_of_free_electrons_eV": 4.66, "lowest_plasmon_eV": 12.59, "interband_onset_eV": null, "reflectance_percent": {"450 nm": 60, "550 nm": 53, "633 nm": 49, "650 nm": 49}, "permittivity_at_633_nm": {"ε1": 1.5, "ε2": 17}, "dip_in_reflectance": {"wavelength_nm": 600, "reflectance_percent": 49}, "interband_ε2": {"0.5 eV": 22, "0.75 eV": 81, "1 eV": 28, "1.25 eV": 30, "1.5 eV": 18, "2 eV": 17, "3 eV": 18, "5 eV": 4.1}, "colour_CIELAB": {"L*": 78, "a*": -1, "b*": -7, "C*": 7}, "sunlight_absorbed_by_an_opaque_piece_percent": 38, "daylight_through_a_10_nm_film_percent": 22, "absorption_of_a_small_sphere_in_water_um2_per_um3": {"400 to 700 nm": 13, "700 to 1350 nm": 6.3}, "mean_interband_ε2_from_800_to_2500_nm": 39}, "ground_state": {"method": "r²SCAN", "program": "dft", "energy_above_hull_meV_per_atom": 10, "magnetic_order": "none"}, "notes_on_the_results": {"notes": ["The mean ε₁ first rises through zero at 0.54 eV, but with an ε₂ of 44 that is too damped to count as a plasmon. The lowest zero that is sharp, or has little loss, is the plasmon at 12.59 eV.", "Up to 8 eV, the mean ε₂ of the transitions between bands has local peaks of 81 at 0.8 eV, 23 at 2.4 eV and 4.9 at 6.2 eV. It is already over 1 at 0.3 eV, the lowest energy that is looked at, so no onset is given. A clear window, in which it stays under 1 just above the plasmon, is looked for only where the plasmon lies under 5 eV.", "The absorption of a small sphere of it in water has no strong, clear peak between 0.5 and 5 eV, but rises to 119 μm² per μm³ by 5 eV. The sphere's plasmon needs ε₁ near −3.5 and a small ε₂.", "The remaining notes are on the crystal's structure and ground state.", "The crystal's relaxation began in space group P4/mmm with 2 atoms in the primitive cell, and ended within 0.03 Å of the higher symmetry of space group Pm-3m.", "The crystal lies 10 meV per atom above another structure of this formula, one built by analogy with a form of CaIn, in space group I4/mmm.", "Spin–orbit coupling takes the ground state's density of states at the Fermi level from 0.82 to 1.77 per eV per atom. So large a change may come from a sharp peak, and is then unreliable."]}, "run_times": {"this_property": ["r²SCAN single point with independent-particle optics (2 atoms, 1,296 k-points, 19 empty bands): 3.5 min on 4 vCPUs (AMD EPYC)."]}}